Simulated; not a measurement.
{"formula": "PtTe2", "space_group": "P-3m1", "property": "band gap", "method": {"name": "HSE06, without phonons or spin–orbit coupling, but for the values that name the coupling", "program": "dft", "known_error": "In our tests HSE06 closed several narrow gaps, of up to 0.3 eV, and an optical one of 0.75 eV. A zero can also be false where the real crystal has a lower symmetry."}, "notes": ["The calculation keeps the crystal's symmetry, so it could miss a gap that needs orbitals or charges to order, or atoms to pair."], "values": {"band_gap_eV": 0.0, "band_gap_with_spin_orbit_eV": 0.0}, "measured": ["Measured on PtTe2 (1T monolayer, P-3m1): band gap 0.51 eV (monolayer, film, scanning tunneling spectroscopy)."], "structure": {"cell": {"a": 4.041, "c": 5.301}, "sites": [["Pt", "1a", 0, 0, 0], ["Te", "2d", "1/3", "2/3", 0.2569]], "relaxed_in": "r²SCAN+rVV10", "starting_structure": "a measured one from the Crystallography Open Database"}, "ground_state": {"method": "r²SCAN+rVV10", "program": "dft", "energy_above_hull_meV_per_atom": 0, "band_gap_eV": 0.0, "band_gap_with_spin_orbit_eV": 0.0, "magnetic_order": "none"}, "notes_on_the_results": {"notes": ["When HSE06 is made self-consistent with spin–orbit coupling, there is still no gap."]}, "run_times": {"this_property": ["HSE06 single point with band energies (3 atoms, 240 k-points, bands at 6 k-points): 21 s on 16 vCPUs (AMD EPYC).", "HSE06 single point (3 atoms, 240 k-points): 13 s on 16 vCPUs (Intel Xeon).", "r²SCAN+SOC single point with band energies (3 atoms, 448 k-points, with a search for the band edges): 61 s on 4 vCPUs (Intel Xeon).", "HSE06+SOC single point with band energies (3 atoms, 240 k-points, bands at 2 k-points): 1.8 min on 16 vCPUs (AMD EPYC).", "r²SCAN single point, 2 runs (3 atoms): 3 s (144 k-points) and 26 s (3,757 k-points) on 4 vCPUs (Intel Xeon).", "r²SCAN single point with band energies (3 atoms, 800 k-points, bands at 359 k-points): 13 s on 4 vCPUs (Intel Xeon).", "Together these used 45 vCPU-minutes."]}}